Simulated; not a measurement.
{"formula": "NH4AgMoSe4", "space_group": "P1", "property": "spin–orbit splittings at the band edges", "method": {"name": "r²SCAN with spin–orbit coupling", "program": "dft", "known_error": "In our tests on 11 semiconductors with no atom heavier than tellurium, r²SCAN's split-off energies were typically 5% under the measured ones (in Carrier and Wei, arXiv:cond-mat/0403409), while its gaps are usually too narrow, and its spin splittings have had only one test against measurement (Sakano et al., arXiv:1205.3005)."}, "notes": ["The bands, and so the gap, were made self-consistent with spin–orbit coupling, with no atom moved.", "Coordinates of k are in the reciprocal axes of the conventional cell.", "The remaining notes are on the crystal's structure and ground state.", "r²SCAN+rVV10 puts Cu's and Ag's filled d levels too high, so such a compound's gap is typically 0.6 to 1.1 eV too narrow, and can close."], "structure": {"cell": {"a": 5.89, "b": 6.455, "c": 6.544, "alpha": 76.78, "beta": 63.09, "gamma": 63.06}, "sites": [["Ag", "1a", 0, 0, 0], ["Mo", "1a", 0.4996, 0.9991, 0.0013], ["N", "1a", 0.7535, 0.5023, 0.4976], ["H", "1a", 0.6268, 0.4133, 0.5708], ["H", "1a", 0.6568, 0.6599, 0.5752], ["H", "1a", 0.7959, 0.533, 0.3243], ["H", "1a", 0.9361, 0.404, 0.5176], ["Se", "1a", 0.1677, 0.9087, 0.3296], ["Se", "1a", 0.4112, 0.0886, 0.6672], ["Se", "1a", 0.5058, 0.3296, 0.0822], ["Se", "1a", 0.9186, 0.6669, 0.9203]], "relaxed_in": "r²SCAN+rVV10", "starting_structure": "a calculated one from the Open Quantum Materials Database"}, "values": {"r²SCAN_gap_without_the_coupling_eV": 0.94, "r²SCAN_gap_with_the_coupling_eV": 0.93, "valence_top_at": "near k = (0.5, 0.53, 0.43)", "conduction_bottom_at": "near k = (−0.04, 0.47, 0.49)", "valence_spin_splitting_meV": 37, "valence_spin_splitting_coefficient_α_eV_Å": 0.27, "conduction_spin_splitting_meV": 2, "conduction_spin_splitting_coefficient_α_eV_Å": 0.07}, "ground_state": {"method": "r²SCAN+rVV10", "program": "dft", "energy_above_hull_meV_per_atom": 43, "magnetic_order": "none"}, "notes_on_the_results": {"notes": ["Without the coupling, neither edge is a threefold level that lies clear of the other bands, so no split-off energy is given.", "Spins at the valence edge: the band's two branches lie 37 meV apart. The edge lies 0.082 Å⁻¹ from the zone-boundary point k = (0.5, 0.5, 0.5), where time reversal makes them meet, and 6.8 meV higher than the band there. Near that point they part by 2αk, with a linear coefficient α of 0.27 eV Å roughly along [0 1 −1], 0.09 along [3 2 3], and next to nothing at right angles to both. The spins keep mostly to one axis, along [3 3 −1]. Their component along it makes up 90% of their squared length, with each direction of k weighted by its splitting squared. Rashba's pattern makes up 47% of the spins' squared length, with the same weights.", "Spins at the conduction edge: the band's two branches lie 1.9 meV apart. The edge lies 0.046 Å⁻¹ from the zone-boundary point k = (0, 0.5, 0.5), where time reversal makes them meet, and under 1 meV lower than the band there. Near that point they part by 2αk, with a linear coefficient α of 0.07 eV Å roughly along [0 3 −2], 0.05 roughly along [1 −1 −2], and next to nothing at right angles to both. The edge was found in a direction in which α is under 0.05 eV Å. The spins turn the opposite way to k as k goes round the point, in Dresselhaus's pattern. Their component along any one axis makes up at most 62% of their squared length, with each direction of k weighted by its splitting squared. Rashba's pattern makes up 6% of the spins' squared length, with the same weights."]}, "run_times": {"this_property": ["r²SCAN single point (11 atoms, 4×4×4 k-mesh): 15 s on 4 vCPUs (Intel Xeon).", "r²SCAN single point (11 atoms, 252 k-points): 18 s on 16 vCPUs (Intel Xeon).", "r²SCAN single point with band energies, 3 runs (11 atoms, 150 k-points): from 5 s (bands at 15 k-points) to 17 s (bands at 374 k-points) on 16 vCPUs, summing to 33 s.", "r²SCAN+SOC single point with band energies (11 atoms, 80 k-points, with a search for the band edges over many further k-points): 58 s on 16 vCPUs (Intel Xeon).", "Together these used 30 vCPU-minutes."]}}